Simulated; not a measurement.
{"formula": "Cs2MnI6", "space_group": "Fm-3m", "property": "magnetic ground state among collinear orders", "method": {"name": "r²SCAN+U+rVV10 (U = 1.7 eV on Mn)", "program": "dft", "known_error": "On oxides and halides with a U in our tests, it told rightly whether a magnet has a net moment or is an antiferromagnet in 158 of 184, missed measured ordered moments by 0.3 μB on average, and gave an order to 10 of 11 that really have none. Its competing phases and elements may have used any of our builds. Put on one zero, their energies agreed within 0.13 meV per atom in nine of ten, but about one magnetic run in fifty ended in another state."}, "notes": ["The moments are spins alone, and a site's is that within a sphere whose radius is about 0.4 of its atom's shortest bond.", "The values with spin–orbit coupling rest on a further run, with no atom moved and the spins started along c. All the others leave it out.", "The polarisation is averaged over about 0.1 eV.", "Moments that are too large can reverse the polarisation's sign, as they do in iron."], "caution": "Some of these results are doubtful; see the notes after them.", "structure": {"cell": {"a": 11.323}, "sites": [["Cs", "8c", 0.25, 0.25, 0.25], ["Mn", "4a", 0, 0, 0], ["I", "24e", 0.245, 0, 0]], "relaxed_in": "r²SCAN+U+rVV10 (U = 1.7 eV on Mn)", "starting_structure": "a calculated one from the Alexandria database"}, "values": {"magnetic_order": "ferromagnetic", "kind_of_order_is_decided_in_this_method": false, "net_moment_μB_per_formula_unit": 3.05, "magnetisation_T": 0.098, "site_moments_μB": {"Mn": 4.15, "I": -0.14}, "spin_polarisation_at_fermi_level_percent": 58, "with_spin_orbit": {"sizes_of_spin_moments_μB": {"Mn": 4.19}, "net_spin_moment_μB_per_formula_unit": 3.41}, "without_it_on_the_same_k_points": {"sizes_of_spin_moments_μB": {"Mn": 4.15}, "net_spin_moment_μB_per_formula_unit": 3.24}, "list_of_orders": [{"order": "parallel spins", "energy_meV_per_magnetic_atom": 0}, {"order": "spins opposed in 1/4 of the Mn–Mn pairs at 8.00 Å", "energy_meV_per_magnetic_atom": 1.6}, {"order": "spins opposed in half of the Mn–Mn pairs at 8.00 Å", "energy_meV_per_magnetic_atom": 28}, {"order": "spins opposed in 2/3 of the Mn–Mn pairs at 8.00 Å", "energy_meV_per_magnetic_atom": 30}]}, "ground_state": {"method": "r²SCAN+U+rVV10", "program": "dft", "energy_above_hull_meV_per_atom": 72}, "notes_on_the_results": {"notes": ["By their coarse meshes of k-points, the list's energies can be several meV off.", "The magnetic order is undecided, since the orders that were compared may have ended in different structures or states. The values are for the one that ends lowest.", "This is the lowest state found from eight collinear starts. The list's distances and energies, per Mn, are from rougher runs with fewer k-points, on the structure relaxed from parallel spins. With the two compared states relaxed and with the full k-points, the best other state of short period (spins opposed in half of the pairs at 8.00 Å) lies 44 meV per Mn higher. An order that turns over less often, as with two layers up and two down, or unevenly, as with one spin in four, lies closer to parallel spins, at +17.8 meV per Mn with the full k-points, but isn't counted as the best other state.", "The spins lie far apart for so large a coupling. So the final difference probably comes from a distortion or a state that only one of the orders reached.", "The electrons with a U may settle in several states, and this is the lowest that a search found in this cell.", "The minority spin has a gap of 2.85 eV, with the Fermi level within 0.05 eV of its lower edge.", "The crystal comes out as a metal with its U, which suits insulators: a U favours moments, and an order of charges or orbitals that would open a gap can be missed."]}}